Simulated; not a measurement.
{"material": "amorphous As₄₀Te₃₄Se₂₆", "nominal_atomic_percent": {"As": 40.0, "Se": 26.0, "Te": 34.0}, "how_its_cells_were_made": "A learned potential (a NEP) cooled 6 melts of about 100 atoms (starting temperature 1200 K) at 0.7 K/ps, under 0.3 GPa, and another, PET-MAD, annealed them. VASP, in r²SCAN+rVV10 without spin, then relaxed each glass's atoms and volume at 0 K. The melts were cooled under a load, which was chosen to bring six trial glasses near their measured densities. So fast a quench leaves more disorder than a real glass has, and the composition may really crystallise or unmix.", "cell": "Number 4 of 5. One cell's values scatter about the glass's.", "atoms_in_the_cell": {"As": 40, "Se": 26, "Te": 34}, "structure": {"method": "A learned potential's quench, last relaxed in r²SCAN+rVV10 by our DFT code.", "cubic_cell_side_angstrom": 14.653, "positions_angstrom": {"As": [[4.86, 2.42, 8.98], [9.49, 1.4, 5.26], [9.24, 7.21, 1.36], [8.34, 9.52, 8.32], [1.79, 1.6, 4.38], [0.98, 7.88, 14.33], [7.09, 12.72, 12.12], [8.21, 1.01, 10.91], [4.96, 1.19, 3.33], [1.71, 0.41, 14.32], [13.52, 11.43, 5.79], [12.23, 11.17, 9.23], [6.59, 3.33, 5.88], [2.22, 6.63, 10.69], [0.56, 12.13, 0.92], [14.44, 9.09, 8.45], [2.49, 4.31, 13.91], [11.25, 2.07, 3.63], [5.16, 11.03, 8.72], [11.86, 4.91, 13.08], [12.07, 4.44, 6.95], [10.7, 9.21, 1.43], [4.66, 8.34, 5.07], [10.87, 10.51, 12.6], [2.6, 5.11, 5.76], [11.32, 13.7, 6.9], [4.87, 3.08, 11.41], [3.34, 9.34, 8.29], [13.27, 11.11, 12.73], [0.64, 2.69, 11.77], [9.17, 1.38, 0.43], [3.96, 12.36, 3.25], [7.11, 14.63, 3.17], [13.32, 1.2, 12.19], [3.89, 11.42, 14.2], [7.16, 13.66, 9.81], [9.96, 7.21, 6.23], [13.13, 0.63, 4.51], [12.54, 4.56, 10.71], [14.56, 2.12, 5.93]], "Se": [[13.14, 12.76, 14.49], [10.01, 4.27, 5.83], [3.96, 8.31, 10.36], [2.78, 2.39, 0.69], [14.53, 9.23, 6.02], [11.36, 9.35, 10.53], [9.67, 13.56, 5.2], [1.5, 10.67, 9.06], [7.15, 9.91, 14.4], [5.21, 1.37, 5.74], [3.37, 7.75, 13.79], [7.33, 14.51, 0.78], [8.06, 7.16, 7.77], [3.58, 10.48, 1.78], [6.44, 1.62, 12.5], [6.65, 10.52, 6.92], [2.63, 7.17, 4.47], [11.81, 6.74, 7.84], [11.41, 8.51, 13.86], [6.33, 12.41, 3.68], [2.66, 3.81, 3.74], [2.13, 0.83, 11.99], [12.66, 11.17, 3.55], [10.93, 1.42, 7.19], [13.37, 12.58, 10.83], [1.59, 11.21, 13.57]], "Te": [[14.62, 1.36, 2.48], [3.17, 10.65, 5.14], [6.1, 5.41, 11.15], [10.26, 5.68, 9.97], [11.77, 2.04, 10.35], [10.31, 9.84, 6.66], [0.77, 0.36, 7.66], [14.4, 9.92, 2.16], [10.91, 0.09, 1.94], [4.63, 14.48, 9.87], [7.19, 5.41, 13.63], [12.52, 2.67, 14.24], [0.96, 6.66, 8.4], [4.08, 13.99, 0.07], [9.42, 4.11, 12.39], [9.01, 11.15, 0.95], [3.93, 13.0, 7.53], [0.15, 7.8, 11.81], [5.92, 8.56, 2.76], [5.86, 3.53, 2.56], [8.62, 3.34, 2.25], [8.07, 6.97, 3.7], [1.17, 2.91, 9.24], [9.97, 12.51, 8.82], [0.46, 5.45, 0.49], [12.49, 7.39, 4.04], [7.41, 2.7, 8.33], [0.9, 13.02, 5.37], [4.97, 5.16, 6.98], [4.24, 5.88, 0.62], [11.36, 5.84, 1.96], [7.52, 10.16, 11.84], [9.45, 13.91, 12.48], [13.76, 5.14, 4.98]]}}, "density": {"method": "The volume that VASP's r²SCAN+rVV10 gave after the learned potential's quench.", "known_error": "It was about 4% under the measured density in 32 chalcogenide glasses and films.", "g_per_cm3": 4.96}, "thermal_conductivity": {"method": "Calculated by the harmonic theory of Allen and Feldman, in r²SCAN+rVV10 without spin, by our plane-wave PAW DFT code. That relaxed the cell's atoms again at its volume, to 0.003 eV/Å, and found its force constants by perturbation theory, at 300 eV and Γ. They were interpolated to 4×4×4 wavevectors, with the long-ranged forces of the Born charges. A mode's diffusivity sums its couplings to the others by the heat flux, and we gave that sum's delta function a Gaussian's standard deviation of 0.33 meV, which is four spacings of the lower half of the modes. The modes have Bose–Einstein statistics, and the structure is frozen at every temperature. Anharmonicity, the long free paths of sound waves, any electrons' heat and a film's interfaces are left out.", "known_error": "It usually reads low, and it failed its check on changes. For about 35 chalcogenide glasses and films at room temperature, it gave a median of about 0.75 of the measured value, and 0.6 to 1.15 for eight in ten. Most bulk selenides read about 0.7, as did Ge₂Sb₂Te₅, the best-measured film, while one laboratory's films and two Te-rich glasses mostly read high. It followed the changes among bulk Ge–Ga–Se glasses, but among like tellurides it did worse than assuming none. Other temperatures are unchecked, and many such glasses soften or crystallise below 600 K.", "at_300_k_w_per_m_k": 0.131, "along_x_y_and_z_at_300_k_w_per_m_k": [0.136, 0.131, 0.126], "by_temperature_w_per_m_k": {"100 K": 0.122, "150 K": 0.127, "200 K": 0.129, "250 K": 0.13, "300 K": 0.131, "400 K": 0.132, "500 K": 0.132, "600 K": 0.132}}, "dielectric_response": {"method": "Perturbation theory in r²SCAN+rVV10 by our DFT code, on one shifted k-point, with the ions' part from the harmonic modes at Γ. One soft mode can dominate that part in a cell.", "known_error": "These weren't checked against measurements, and defect levels in a quenched cell's gap can inflate them. In 99 chalcogenide cells the electronic constant was a median 6% above that of a method in VASP, and the static one 9%. In this cell, the program warned that the k-points may be too few for this response.", "electronic_dielectric_constant": 11.9, "static_dielectric_constant": 18.8, "mean_born_charges_e": {"As": 1.26, "Se": -1.3, "Te": -0.49}}, "notes_on_the_results": {"remarks": ["One melt gave no relaxation. The relaxation stalled."]}, "run_times": ["r²SCAN+rVV10 relaxation, perturbation theory with a field and Allen–Feldman sums in our DFT code (100 atoms): 1,209 s on 16 vCPUs (AMD EPYC)."]}